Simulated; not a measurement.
{"material": "amorphous SiO₂/largely crystalline HfO₂ with an oxide layer of 75% Pa and 25% In", "family": "dipole layers between amorphous silica and largely crystalline hafnia", "design": {"dopant": "In", "codopant": "Pa", "share": 75}, "added_cations_1e14_per_cm2": {"In": 1.81, "Pa": 5.44}, "method": "Learned potentials made this structure. NEP89 quenched the two films, and PET-MAD relaxed them, and then, with every mass set to 25 u, melted the middle of the stack at 5000 K, held it at 3200 K for 4.5 ps, cooled it to 1400 K in 9 ps and then to 100 K, and relaxed it. r²SCAN at 500 eV (PAW, Γ point, dipole correction) then relaxed it for up to 12 steps, towards 0.12 eV/Å. Atoms tagged 0 stayed where the potentials put them, and those tagged 2 moved as one body. The undoped stacks' and crystalline oxides' values were calculated beforehand in the DFT code, with the same PAW files. A threshold shift is the vacuum step of a blank, which is the same stack with a layer of HfO₂, less this stack's.", "check_against_measurements": "This method missed its check: for six elements, differences between mean shifts were 0.32 V off, where 0.25 was allowed and predicting no change gives 0.44. That supports a large change's direction, and not its size. The other quantities are unchecked. No measured shift was compared for In. No measured shift was compared for Pa.", "limits": "There is no silicon channel, gate metal or fixed charge, and the layer was put at the interface by hand. The potentials have no explicit long-range electrostatics. PET-MAD's energies favour large dipoles more than r²SCAN's do, so it probably exaggerates differences between layers. The slab's free faces can set its gap. The melt's height is fixed by an assumed volume for each oxide, which the added thickness mostly repeats.", "note": "This is one small glass. Its step scatters from glass to glass by 0.6 to 1.2 V, depending on the layer, so only the mean of many is a prediction. A state's shares are as the DFT code divides it among the atoms, and another division would give other shares.", "zero_of_the_shifts": "The blank only adds HfO₂ to HfO₂, which should shift nothing, yet its vacuum step lies 0.26 ± 0.05 V from that of the stack with no layer, for an unknown cause. So the zero of these shifts is unsure by about that much, and those from the blank were mostly more negative than the measured ones. This layer's mean shift is negative from the blank and positive from the stack with no layer, so the calculation doesn't show which way it moves a threshold.", "threshold_shift_of_all_cells_V": {"mean": -0.176, "standard_error": 0.06, "cells": 127, "mean_from_the_stack_with_no_layer": 0.085}, "r2SCAN": {"vacuum_step_hafnia_less_silica_eV": -1.484, "slab_gap_eV": 3.143, "highest_filled_state_shares": {"O": 0.95, "Si": 0.0, "Hf": 0.04, "Pa": 0.01, "In": 0.0}, "lowest_empty_state_shares": {"O": 0.11, "Si": 0.0, "Hf": 0.01, "Pa": 0.89, "In": 0.0}, "threshold_shift_V": -0.017, "largest_force_left_eV_per_angstrom": 0.109, "dopants": {"In": {"effective_coordination_number": 4.7, "oxygen_bond_angstrom": 2.083, "share_of_its_oxygens_on_Si": 0.6, "share_of_its_oxygens_on_Hf": 0.5}, "Pa": {"effective_coordination_number": 5.95, "oxygen_bond_angstrom": 2.209, "share_of_its_oxygens_on_Si": 0.29, "share_of_its_oxygens_on_Hf": 0.54}}, "Si_O_Si_bridges": 41, "oxygens_on_one_Si": 14, "O_O_bonds": 0}, "structure_from_the_learned_potentials": {"cell_angstrom": [10.5, 10.5, 30.0], "elements": "O Si O O O O Si O O O Si O O O Si O O Si O Si O Si O O O Si O Si Si O Si Si O O O O Si O O O O O Si O O O O O Si Si Si Si O O O O O O O O Si O O Si Si Si O O Si O Si O O Hf O Hf Hf Hf Hf O Hf O Hf Hf O O Hf O Hf O Hf O Hf O O Hf O O O Hf O Hf O O O O O O O O O O Hf O O O O O O O O O O O Hf Hf Hf O Hf O O Hf O O O O Hf O Hf O Hf O O O Pa O Pa Pa In O O Pa O O O O In O O O O O O O O O Pa O O Pa", "tags": "01010000100110100100010101110100001000111101111011010101101111101001001111221122122112121211222211111221222112212122211112221221111212111222212111111111111111111111111111", "positions_angstrom": [[2.121, 7.28, 5.408], [6.264, 8.675, 10.126], [10.264, 1.556, 8.143], [2.094, 10.474, 14.546], [2.691, 8.242, 7.897], [8.355, 8.876, 6.962], [4.831, 10.38, 6.292], [0.05, 10.174, 6.182], [3.983, 0.412, 12.668], [6.27, 8.581, 8.53], [0.687, 0.964, 6.919], [2.396, 9.155, 11.669], [1.443, 2.467, 10.089], [10.127, 7.461, 5.779], [1.13, 8.142, 11.581], [0.096, 8.623, 8.195], [5.405, 4.219, 6.558], [6.246, 5.568, 10.116], [1.073, 3.748, 7.748], [0.381, 2.865, 8.902], [3.674, 9.359, 5.713], [8.552, 3.59, 10.509], [3.021, 3.514, 5.885], [5.898, 7.102, 15.24], [0.8, 4.905, 5.424], [0.548, 4.318, 15.753], [3.533, 7.946, 15.915], [2.84, 1.105, 13.713], [0.868, 6.426, 5.992], [5.51, 4.75, 11.288], [1.425, 3.586, 6.172], [3.498, 0.993, 8.514], [4.831, 1.484, 5.818], [4.603, 10.494, 7.884], [8.294, 1.961, 10.482], [6.742, 6.724, 6.801], [9.913, 8.779, 6.733], [4.023, 2.496, 8.116], [3.345, 0.571, 10.063], [1.428, 4.4, 11.84], [2.456, 4.908, 19.005], [3.046, 5.314, 13.718], [6.857, 8.356, 7.044], [1.241, 6.923, 12.638], [1.755, 3.28, 15.938], [9.826, 3.83, 9.581], [7.527, 4.635, 9.804], [1.055, 6.288, 7.61], [1.564, 5.41, 13.106], [5.24, 3.202, 11.717], [1.317, 7.613, 8.5], [7.498, 6.823, 14.98], [0.813, 2.128, 5.77], [5.829, 1.89, 10.878], [2.126, 0.716, 7.662], [5.178, 1.844, 17.369], [3.661, 3.067, 11.478], [6.137, 9.443, 6.048], [7.223, 9.968, 10.445], [1.271, 7.443, 10.101], [3.664, 10.048, 11.282], [8.756, 3.979, 12.055], [0.701, 5.568, 16.74], [5.452, 5.758, 7.171], [7.17, 0.964, 11.116], [3.242, 7.932, 6.38], [4.287, 6.706, 6.564], [4.869, 9.068, 10.858], [4.372, 2.923, 6.573], [5.309, 5.519, 8.778], [2.066, 2.956, 11.513], [7.185, 2.199, 15.44], [4.15, 9.938, 17.466], [6.078, 8.42, 20.453], [2.53, 3.365, 22.571], [4.28, 4.78, 23.057], [2.497, 3.385, 20.375], [0.493, 0.576, 19.229], [4.279, 10.027, 23.07], [6.034, 5.892, 22.776], [4.284, 0.832, 19.056], [9.528, 3.362, 22.575], [0.779, 4.777, 23.057], [2.511, 8.568, 20.413], [5.763, 9.926, 15.116], [2.529, 0.64, 22.774], [9.73, 3.382, 20.413], [4.278, 8.653, 24.542], [5.559, 8.804, 16.618], [7.776, 3.404, 24.53], [3.559, 2.975, 16.653], [9.48, 9.743, 18.984], [9.53, 2.111, 24.159], [2.529, 8.613, 22.587], [4.276, 3.408, 24.528], [0.781, 10.025, 23.07], [0.089, 8.882, 15.161], [7.667, 7.03, 20.44], [0.64, 9.815, 20.948], [9.427, 8.381, 20.488], [9.794, 4.813, 19.006], [7.782, 4.777, 23.06], [0.779, 6.211, 24.588], [7.804, 4.146, 20.822], [4.28, 0.968, 24.587], [6.027, 3.367, 22.573], [6.027, 8.615, 22.587], [2.848, 2.259, 18.448], [0.912, 2.096, 20.481], [0.78, 0.967, 24.589], [0.782, 3.406, 24.528], [4.302, 7.304, 20.791], [2.53, 7.358, 24.166], [6.392, 1.609, 19.56], [7.785, 6.211, 24.59], [9.529, 0.634, 22.779], [6.032, 0.64, 22.776], [0.825, 4.531, 21.02], [0.663, 0.252, 17.206], [4.142, 2.131, 20.642], [0.811, 8.099, 17.48], [9.531, 5.89, 22.772], [9.528, 8.611, 22.585], [4.28, 6.212, 24.586], [5.88, 3.3, 20.516], [7.778, 10.025, 23.072], [6.03, 2.115, 24.157], [5.731, 7.436, 18.543], [4.205, 6.026, 19.249], [7.717, 9.577, 20.966], [9.627, 3.538, 15.867], [2.53, 2.116, 24.156], [4.213, 4.627, 20.93], [2.528, 5.892, 22.772], [2.79, 7.416, 18.731], [8.03, 6.975, 16.548], [0.91, 6.296, 18.586], [7.78, 0.966, 24.592], [9.531, 7.358, 24.166], [0.78, 8.653, 24.542], [6.032, 7.36, 24.168], [5.846, 4.774, 19.106], [7.775, 8.652, 24.544], [9.386, 7.239, 18.68], [9.307, 8.895, 16.947], [3.807, 1.929, 14.769], [7.432, 1.627, 17.581], [2.161, 9.442, 16.466], [4.099, 6.082, 15.202], [7.012, 9.866, 17.692], [4.528, 9.847, 20.626], [9.305, 9.952, 13.701], [2.397, 10.219, 19.2], [1.807, 1.906, 12.744], [7.712, 5.333, 14.428], [0.804, 7.37, 20.416], [5.802, 1.178, 14.157], [6.589, 7.116, 10.573], [4.234, 4.812, 16.796], [10.328, 9.022, 11.996], [5.909, 3.046, 13.181], [7.356, 0.62, 12.706], [0.451, 4.879, 14.189], [9.648, 1.514, 13.68], [8.68, 10.497, 15.755], [8.171, 8.076, 14.186], [8.488, 3.34, 14.073], [9.31, 1.915, 19.023], [7.62, 3.703, 17.721], [7.801, 5.661, 18.65]]}, "structure_after_r2SCAN": {"cell_angstrom": [10.5, 10.5, 30.0], "elements": "O Si O O O O Si O O O Si O O O Si O O Si O Si O Si O O O Si O Si Si O Si Si O O O O Si O O O O O Si O O O O O Si Si Si Si O O O O O O O O Si O O Si Si Si O O Si O Si O O Hf O Hf Hf Hf Hf O Hf O Hf Hf O O Hf O Hf O Hf O Hf O O Hf O O O Hf O Hf O O O O O O O O O O Hf O O O O O O O O O O O Hf Hf Hf O Hf O O Hf O O O O Hf O Hf O Hf O O O Pa O Pa Pa In O O Pa O O O O In O O O O O O O O O Pa O O Pa", "tags": "01010000100110100100010101110100001000111101111011010101101111101001001111221122122112121211222211111221222112212122211112221221111212111222212111111111111111111111111111", "positions_angstrom": [[2.121, 7.28, 5.408], [6.229, 8.66, 10.121], [10.264, 1.556, 8.143], [1.958, 10.486, 14.502], [2.691, 8.242, 7.897], [8.355, 8.876, 6.962], [4.831, 10.38, 6.292], [0.05, 10.174, 6.182], [3.903, 0.391, 12.637], [6.27, 8.581, 8.53], [0.687, 0.964, 6.919], [2.348, 9.114, 11.677], [1.456, 2.419, 10.037], [10.127, 7.461, 5.779], [1.066, 8.124, 11.571], [0.096, 8.623, 8.195], [5.405, 4.219, 6.558], [6.25, 5.574, 10.098], [1.073, 3.748, 7.748], [0.381, 2.865, 8.902], [3.674, 9.359, 5.713], [8.504, 3.562, 10.423], [3.021, 3.514, 5.885], [5.655, 7.024, 15.026], [0.8, 4.905, 5.424], [0.368, 4.259, 15.602], [3.287, 7.9, 15.752], [2.728, 1.086, 13.652], [0.868, 6.426, 5.992], [5.522, 4.76, 11.278], [1.425, 3.586, 6.172], [3.498, 0.993, 8.514], [4.831, 1.484, 5.818], [4.603, 10.494, 7.884], [8.236, 1.938, 10.338], [6.742, 6.724, 6.801], [9.913, 8.779, 6.733], [4.023, 2.496, 8.116], [3.332, 0.539, 10.054], [1.327, 4.388, 11.698], [2.129, 4.804, 18.847], [2.86, 5.166, 13.644], [6.857, 8.356, 7.044], [1.127, 6.89, 12.619], [1.568, 3.216, 15.79], [9.83, 3.826, 9.589], [7.515, 4.638, 9.728], [1.055, 6.288, 7.61], [1.4, 5.346, 13.001], [5.195, 3.22, 11.674], [1.317, 7.613, 8.5], [7.262, 6.739, 14.905], [0.813, 2.128, 5.77], [5.785, 1.91, 10.835], [2.126, 0.716, 7.662], [4.966, 1.737, 17.196], [3.621, 3.11, 11.429], [6.137, 9.443, 6.048], [7.162, 9.965, 10.458], [1.242, 7.429, 10.098], [3.612, 9.999, 11.261], [8.621, 3.884, 11.991], [0.547, 5.54, 16.536], [5.452, 5.758, 7.171], [7.126, 0.987, 11.052], [3.242, 7.932, 6.38], [4.287, 6.706, 6.564], [4.825, 9.018, 10.854], [4.372, 2.923, 6.573], [5.309, 5.519, 8.778], [2.031, 2.961, 11.448], [7.03, 2.13, 15.338], [3.901, 9.836, 17.32], [5.764, 8.274, 20.287], [2.21, 3.226, 22.383], [3.96, 4.64, 22.869], [2.199, 3.27, 20.205], [0.182, 0.436, 19.07], [3.96, 9.888, 22.883], [5.714, 5.752, 22.589], [4.005, 0.72, 18.904], [9.209, 3.222, 22.387], [0.46, 4.638, 22.869], [2.23, 8.438, 20.223], [5.549, 9.868, 14.978], [2.21, 0.5, 22.587], [9.428, 3.266, 20.225], [3.959, 8.514, 24.354], [5.285, 8.705, 16.438], [7.456, 3.265, 24.342], [3.366, 2.923, 16.536], [9.174, 9.602, 18.768], [9.211, 1.972, 23.971], [2.209, 8.474, 22.399], [3.957, 3.268, 24.34], [0.461, 9.886, 22.883], [-0.051, 8.9, 15.046], [7.356, 6.903, 20.306], [0.308, 9.698, 20.763], [9.106, 8.266, 20.302], [9.489, 4.698, 18.817], [7.462, 4.638, 22.873], [0.46, 6.072, 24.4], [7.497, 4.033, 20.614], [3.961, 0.829, 24.4], [5.707, 3.228, 22.385], [5.708, 8.476, 22.4], [2.639, 2.188, 18.288], [0.613, 1.99, 20.261], [0.461, 0.828, 24.401], [0.463, 3.267, 24.34], [3.977, 7.172, 20.597], [2.21, 7.219, 23.978], [6.086, 1.454, 19.387], [7.466, 6.072, 24.403], [9.21, 0.495, 22.592], [5.712, 0.5, 22.589], [0.51, 4.408, 20.831], [0.445, 0.181, 17.069], [3.841, 1.998, 20.501], [0.463, 8.021, 17.338], [9.212, 5.75, 22.585], [9.208, 8.472, 22.398], [3.96, 6.073, 24.398], [5.571, 3.156, 20.34], [7.459, 9.886, 22.885], [5.711, 1.976, 23.97], [5.443, 7.288, 18.373], [3.889, 5.894, 19.033], [7.399, 9.454, 20.775], [9.421, 3.538, 15.759], [2.211, 1.977, 23.969], [3.903, 4.495, 20.74], [2.209, 5.752, 22.584], [2.482, 7.314, 18.524], [7.66, 6.74, 16.519], [0.59, 6.187, 18.432], [7.461, 0.827, 24.404], [9.212, 7.218, 23.978], [0.46, 8.514, 24.354], [5.712, 7.221, 23.98], [5.538, 4.647, 18.957], [7.456, 8.512, 24.356], [9.058, 7.108, 18.519], [8.96, 8.7, 16.782], [3.69, 1.945, 14.668], [7.196, 1.503, 17.432], [1.875, 9.34, 16.382], [3.841, 6.031, 15.11], [6.831, 9.608, 17.468], [4.222, 9.716, 20.452], [9.274, 10.008, 13.677], [2.109, 10.108, 19.033], [1.745, 1.911, 12.664], [7.584, 5.322, 14.248], [0.503, 7.268, 20.23], [5.651, 1.124, 14.049], [6.597, 7.114, 10.571], [3.975, 4.792, 16.737], [10.276, 9.029, 11.979], [5.836, 3.033, 13.146], [7.339, 0.713, 12.658], [0.248, 4.776, 14.024], [9.594, 1.532, 13.666], [8.535, 10.465, 15.685], [8.041, 8.083, 14.416], [8.304, 3.297, 13.983], [8.993, 1.769, 18.863], [7.336, 3.544, 17.649], [7.469, 5.541, 18.522]]}, "run_times": ["melt and quench of 2 cells with the learned potential PET-MAD, 64 runs (170 atoms): 4,447 to 6,312 s each on 4 vCPUs (AMD EPYC).", "r²SCAN relaxation, 128 runs (170 atoms): 335 to 3,341 s each on 16 vCPUs (AMD EPYC, Intel Xeon).", "HSE06 single point, 4 runs (170 atoms): 583 to 734 s each on 16 vCPUs (AMD EPYC)."]}